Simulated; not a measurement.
{"material": "amorphous SiO₂/largely crystalline HfO₂ with an oxide layer of Pb", "family": "dipole layers between amorphous silica and largely crystalline hafnia", "design": {"dopant": "Pb", "codopant": null, "share": 50}, "added_cations_1e14_per_cm2": {"Pb": 7.26}, "method": "Learned potentials made this structure. NEP89 quenched the two films, and PET-MAD relaxed them, and then, with every mass set to 25 u, melted the middle of the stack at 5000 K, held it at 3200 K for 4.5 ps, cooled it to 1400 K in 9 ps and then to 100 K, and relaxed it. r²SCAN at 500 eV (PAW, Γ point, dipole correction) then relaxed it for up to 12 steps, towards 0.12 eV/Å. Atoms tagged 0 stayed where the potentials put them, and those tagged 2 moved as one body. The undoped stacks' and crystalline oxides' values were calculated beforehand in the DFT code, with the same PAW files. A threshold shift is the vacuum step of a blank, which is the same stack with a layer of HfO₂, less this stack's.", "check_against_measurements": "This method missed its check: for six elements, differences between mean shifts were 0.32 V off, where 0.25 was allowed and predicting no change gives 0.44. That supports a large change's direction, and not its size. The other quantities are unchecked. No measured shift was compared for Pb.", "limits": "There is no silicon channel, gate metal or fixed charge, and the layer was put at the interface by hand. The potentials have no explicit long-range electrostatics. PET-MAD's energies favour large dipoles more than r²SCAN's do, so it probably exaggerates differences between layers. The slab's free faces can set its gap. The melt's height is fixed by an assumed volume for each oxide, which the added thickness mostly repeats.", "note": "This is one small glass. Its step scatters from glass to glass by 0.6 to 1.2 V, depending on the layer, so only the mean of many is a prediction. A state's shares are as the DFT code divides it among the atoms, and another division would give other shares.", "zero_of_the_shifts": "The blank only adds HfO₂ to HfO₂, which should shift nothing, yet its vacuum step lies 0.26 ± 0.05 V from that of the stack with no layer, for an unknown cause. So the zero of these shifts is unsure by about that much, and those from the blank were mostly more negative than the measured ones.", "threshold_shift_of_all_cells_V": {"mean": -0.876, "standard_error": 0.071, "cells": 128, "mean_from_the_stack_with_no_layer": -0.611}, "r2SCAN": {"vacuum_step_hafnia_less_silica_eV": -0.28, "slab_gap_eV": 2.926, "highest_filled_state_shares": {"O": 0.71, "Si": 0.0, "Hf": 0.04, "Pb": 0.24}, "lowest_empty_state_shares": {"O": 0.39, "Si": 0.01, "Hf": 0.03, "Pb": 0.57}, "threshold_shift_V": -1.01, "largest_force_left_eV_per_angstrom": 0.101, "dopants": {"Pb": {"effective_coordination_number": 3.5, "oxygen_bond_angstrom": 2.326, "share_of_its_oxygens_on_Si": 0.26, "share_of_its_oxygens_on_Hf": 0.78}}, "Si_O_Si_bridges": 45, "oxygens_on_one_Si": 6, "O_O_bonds": 0}, "structure_from_the_learned_potentials": {"cell_angstrom": [10.5, 10.5, 30.0], "elements": "O O O Si O Si Si Si Si O O O Si O O Si O O Si O Si O O Si O Si O Si O Si O O O O O Si O O Si O Si O O O O O O Si O O O O O O O Si O Si Si Si Si O Si O O O O O Si O O O O Hf O Hf Hf O O O O O O O O O Hf Hf O O O Hf O Hf O O O O Hf O Hf O O O Hf O Hf Hf O O O O Hf Hf Hf O Hf Hf O Hf O O O Hf Hf Hf O O O Hf O Hf O O O O O O O O Hf O O O O O Pb O O O Pb Pb O O O Pb Pb Pb Pb Pb", "tags": "1010011110010111110000110000100011111101010100100001000111101011010101002212212212222111212111222221221121112122122111121111221212211121211112221111111111111111", "positions_angstrom": [[3.037, 5.565, 10.333], [8.64, 5.703, 7.776], [2.114, 9.775, 9.416], [5.654, 4.928, 6.966], [6.681, 10.021, 9.075], [5.354, 0.343, 8.855], [0.468, 4.128, 12.139], [4.131, 6.627, 10.904], [1.742, 4.918, 9.502], [6.353, 4.644, 8.412], [8.553, 8.902, 7.657], [1.023, 2.636, 12.503], [1.719, 0.686, 8.756], [8.613, 0.033, 12.828], [7.917, 6.07, 11.969], [9.618, 9.802, 11.777], [4.76, 0.672, 10.327], [0.546, 0.109, 11.934], [2.967, 1.622, 6.187], [2.766, 3.223, 5.876], [8.082, 9.222, 9.155], [2.188, 3.916, 8.245], [7.701, 7.779, 9.87], [1.499, 1.363, 11.61], [8.873, 7.211, 5.628], [7.969, 4.474, 8.622], [9.904, 9.843, 5.616], [2.728, 4.519, 6.83], [9.351, 3.883, 12.46], [0.227, 0.651, 6.157], [0.451, 7.987, 6.998], [4.494, 1.259, 5.694], [6.736, 3.772, 12.51], [9.137, 9.91, 10.191], [8.186, 4.255, 10.187], [3.33, 8.808, 8.984], [1.449, 1.661, 10.015], [6.473, 8.145, 12.234], [8.563, 2.838, 6.234], [2.981, 1.108, 12.132], [8.208, 5.837, 6.205], [5.534, 1.501, 12.693], [2.876, 1.287, 7.782], [7.269, 2.175, 14.604], [8.455, 3.114, 7.848], [5.592, 3.574, 6.1], [4.196, 8.373, 17.625], [9.53, 8.482, 6.444], [0.432, 0.506, 7.773], [6.58, 5.996, 6.157], [1.726, 0.815, 5.495], [4.402, 9.696, 8.172], [4.114, 5.325, 7.091], [0.811, 6.047, 8.784], [7.326, 1.817, 5.819], [6.972, 7.083, 11.113], [4.442, 9.628, 12.659], [4.48, 0.58, 11.934], [5.082, 8.219, 13.107], [1.43, 6.865, 7.532], [6.109, 2.706, 13.619], [1.761, 5.754, 6.381], [7.988, 4.464, 11.781], [0.738, 4.245, 10.544], [8.563, 4.352, 5.549], [4.947, 3.279, 14.588], [5.712, 1.647, 7.933], [3.938, 8.117, 10.3], [5.797, 2.002, 6.362], [9.846, 8.282, 12.27], [2.737, 7.598, 8.162], [9.898, 2.016, 5.853], [8.148, 3.064, 22.691], [9.622, 10.064, 24.076], [9.404, 1.245, 20.764], [9.624, 3.064, 24.076], [1.785, 8.313, 22.973], [6.845, 8.307, 20.824], [0.418, 4.812, 24.444], [2.898, 6.563, 22.688], [1.926, 5.239, 16.84], [5.619, 6.565, 22.494], [8.477, 1.315, 24.504], [3.226, 4.814, 24.502], [8.146, 6.567, 22.692], [6.721, 9.98, 18.796], [2.459, 1.47, 18.779], [2.755, 8.589, 18.968], [0.417, 8.314, 24.447], [6.573, 2.459, 18.35], [5.618, 10.064, 22.495], [5.498, 9.891, 20.383], [4.182, 5.392, 19.601], [0.192, 6.598, 20.352], [0.371, 3.063, 22.488], [5.666, 1.313, 24.451], [2.9, 3.064, 22.688], [8.477, 8.316, 24.505], [4.372, 3.062, 24.078], [4.255, 8.208, 20.348], [7.035, 1.315, 22.98], [3.224, 1.314, 24.501], [7.645, 8.262, 16.718], [1.34, 10.125, 18.84], [7.036, 4.815, 22.978], [9.535, 4.94, 20.294], [5.562, 6.575, 20.364], [0.064, 10.067, 20.426], [0.369, 10.062, 22.489], [3.672, 3.057, 18.119], [0.369, 6.564, 22.489], [8.478, 4.816, 24.504], [5.681, 7.54, 16.725], [7.033, 8.315, 22.981], [1.787, 4.812, 22.973], [1.502, 1.366, 20.772], [2.518, 4.722, 18.741], [10.474, 3.086, 20.39], [3.903, 0.171, 19.418], [4.369, 10.063, 24.079], [9.244, 10.16, 18.659], [1.561, 4.814, 20.757], [6.688, 4.866, 20.746], [8.102, 8.372, 18.81], [1.786, 1.314, 22.972], [9.622, 6.564, 24.076], [9.645, 6.891, 18.304], [5.666, 4.813, 24.448], [6.528, 6.992, 18.635], [4.369, 6.562, 24.078], [5.621, 3.063, 22.494], [0.627, 6.775, 16.936], [9.155, 2.764, 18.81], [1.715, 6.714, 18.923], [3.224, 8.314, 24.5], [1.523, 8.419, 20.829], [0.417, 1.315, 24.444], [6.664, 1.146, 20.842], [1.635, 8.424, 16.958], [2.289, 1.036, 16.876], [7.959, 1.201, 19.251], [2.897, 10.064, 22.689], [8.146, 10.065, 22.692], [5.665, 8.314, 24.454], [9.474, 8.283, 20.433], [1.062, 5.321, 12.968], [9.294, 1.698, 14.081], [4.114, 6.963, 12.533], [1.235, 3.132, 18.829], [5.673, 6.212, 10.61], [7.926, 4.611, 18.543], [3.688, 5.119, 14.982], [5.374, 8.049, 14.666], [10.284, 7.125, 15.149], [5.216, 5.704, 16.387], [8.326, 8.118, 14.462], [0.537, 10.313, 16.644], [1.171, 7.494, 13.335], [5.109, 1.851, 16.692], [5.14, 3.117, 20.243]]}, "structure_after_r2SCAN": {"cell_angstrom": [10.5, 10.5, 30.0], "elements": "O O O Si O Si Si Si Si O O O Si O O Si O O Si O Si O O Si O Si O Si O Si O O O O O Si O O Si O Si O O O O O O Si O O O O O O O Si O Si Si Si Si O Si O O O O O Si O O O O Hf O Hf Hf O O O O O O O O O Hf Hf O O O Hf O Hf O O O O Hf O Hf O O O Hf O Hf Hf O O O O Hf Hf Hf O Hf Hf O Hf O O O Hf Hf Hf O O O Hf O Hf O O O O O O O O Hf O O O O O Pb O O O Pb Pb O O O Pb Pb Pb Pb Pb", "tags": "1010011110010111110000110000100011111101010100100001000111101011010101002212212212222111212111222221221121112122122111121111221212211121211112221111111111111111", "positions_angstrom": [[3.024, 5.554, 10.312], [8.64, 5.703, 7.776], [2.141, 9.779, 9.4], [5.654, 4.928, 6.966], [6.681, 10.021, 9.075], [5.349, 0.325, 8.818], [0.426, 4.13, 12.116], [4.123, 6.619, 10.852], [1.729, 4.907, 9.496], [6.353, 4.644, 8.412], [8.553, 8.902, 7.657], [0.895, 2.602, 12.464], [1.719, 0.686, 8.756], [8.732, 0.237, 12.695], [7.838, 6.112, 11.973], [9.671, 9.879, 11.694], [4.672, 0.662, 10.242], [0.686, 0.028, 11.857], [2.967, 1.622, 6.187], [2.766, 3.223, 5.876], [8.082, 9.222, 9.155], [2.188, 3.916, 8.245], [7.719, 7.77, 9.84], [1.511, 1.382, 11.586], [8.873, 7.211, 5.628], [7.969, 4.474, 8.622], [9.904, 9.843, 5.616], [2.728, 4.519, 6.83], [9.316, 3.971, 12.469], [0.227, 0.651, 6.157], [0.451, 7.987, 6.998], [4.494, 1.259, 5.694], [6.709, 3.766, 12.46], [9.162, 9.96, 10.116], [8.194, 4.296, 10.185], [3.351, 8.816, 8.949], [1.438, 1.679, 9.99], [6.379, 8.241, 12.078], [8.563, 2.838, 6.234], [3.02, 1.312, 12.1], [8.208, 5.837, 6.205], [5.626, 1.424, 12.545], [2.876, 1.287, 7.782], [7.225, 2.132, 14.539], [8.455, 3.114, 7.848], [5.592, 3.574, 6.1], [4.032, 8.255, 17.333], [9.53, 8.482, 6.444], [0.432, 0.506, 7.773], [6.58, 5.996, 6.157], [1.726, 0.815, 5.495], [4.416, 9.681, 8.103], [4.114, 5.325, 7.091], [0.811, 6.047, 8.784], [7.326, 1.817, 5.819], [6.932, 7.108, 11.064], [4.281, 9.659, 12.542], [4.446, 0.616, 11.853], [4.999, 8.282, 12.971], [1.43, 6.865, 7.532], [6.099, 2.642, 13.515], [1.761, 5.754, 6.381], [7.95, 4.509, 11.774], [0.713, 4.233, 10.524], [8.563, 4.352, 5.549], [4.856, 3.132, 14.413], [5.712, 1.647, 7.933], [3.981, 8.11, 10.239], [5.797, 2.002, 6.362], [9.777, 8.341, 12.154], [2.737, 7.598, 8.162], [9.898, 2.016, 5.853], [7.963, 3.019, 22.352], [9.436, 10.018, 23.736], [9.212, 1.198, 20.442], [9.438, 3.018, 23.736], [1.599, 8.268, 22.633], [6.661, 8.271, 20.482], [0.232, 4.766, 24.104], [2.712, 6.518, 22.349], [1.74, 5.157, 16.523], [5.433, 6.52, 22.155], [8.291, 1.269, 24.165], [3.04, 4.768, 24.163], [7.961, 6.521, 22.352], [6.534, 9.938, 18.466], [2.255, 1.408, 18.416], [2.577, 8.526, 18.651], [0.232, 8.269, 24.107], [6.4, 2.417, 18.035], [5.432, 10.018, 22.155], [5.302, 9.857, 20.05], [4.014, 5.338, 19.253], [0.013, 6.546, 20.028], [0.186, 3.017, 22.148], [5.48, 1.268, 24.112], [2.714, 3.018, 22.348], [8.292, 8.27, 24.165], [4.186, 3.017, 23.739], [4.075, 8.162, 20.023], [6.849, 1.269, 22.64], [3.039, 1.269, 24.162], [7.511, 8.213, 16.484], [1.158, 10.051, 18.487], [6.851, 4.769, 22.638], [9.354, 4.885, 19.962], [5.369, 6.528, 20.047], [-0.106, 10.027, 20.1], [0.183, 10.017, 22.149], [3.482, 2.975, 17.746], [0.184, 6.519, 22.15], [8.292, 4.771, 24.164], [5.548, 7.454, 16.474], [6.847, 8.27, 22.642], [1.601, 4.767, 22.633], [1.315, 1.296, 20.412], [2.346, 4.654, 18.426], [10.286, 3.036, 20.058], [3.719, 0.121, 19.05], [4.183, 10.018, 23.739], [9.077, 10.106, 18.335], [1.38, 4.766, 20.416], [6.501, 4.808, 20.394], [7.929, 8.333, 18.555], [1.6, 1.269, 22.632], [9.437, 6.519, 23.736], [9.486, 6.853, 18.022], [5.481, 4.768, 24.109], [6.394, 6.9, 18.342], [4.184, 6.517, 23.739], [5.435, 3.017, 22.154], [0.455, 6.693, 16.649], [8.992, 2.701, 18.459], [1.547, 6.648, 18.598], [3.039, 8.268, 24.161], [1.348, 8.374, 20.489], [0.231, 1.269, 24.104], [6.473, 1.108, 20.499], [1.488, 8.332, 16.612], [2.004, 0.988, 16.511], [7.79, 1.15, 18.924], [2.711, 10.019, 22.349], [7.96, 10.019, 22.352], [5.479, 8.268, 24.114], [9.3, 8.242, 20.148], [1.083, 5.303, 12.927], [9.31, 1.823, 14.115], [4.079, 6.972, 12.469], [1.058, 3.073, 18.505], [5.661, 6.199, 10.555], [7.748, 4.573, 18.193], [3.511, 4.945, 14.72], [5.361, 8.168, 14.508], [10.065, 7.081, 14.903], [5.073, 5.654, 16.022], [8.215, 8.377, 14.338], [0.343, 10.178, 16.313], [1.052, 7.52, 13.239], [4.962, 1.702, 16.435], [4.974, 3.065, 19.9]]}, "run_times": ["melt and quench of 2 cells with the learned potential PET-MAD, 64 runs (160 atoms): 1,930 to 5,071 s each on 4 vCPUs (AMD EPYC, Intel Xeon).", "r²SCAN relaxation, 128 runs (160 atoms): 90 to 915 s each on 16 vCPUs (AMD EPYC, Intel Xeon).", "HSE06 single point, 4 runs (160 atoms): 415 to 471 s each on 16 vCPUs (AMD EPYC)."]}